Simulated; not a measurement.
{"formula": "Ag2Au8Al3", "space_group": "Cmmm", "property": "electric field gradients and quadrupole couplings", "method": {"name": "r²SCAN", "program": "dft", "known_error": "These runs use's own PAW data, which differ from the ground state's."}, "notes": ["The gradients are for atoms at rest. Vzz is the tensor's principal value of largest size. A coupling is the size of eQVzz/h, for the isotope's tabulated quadrupole moment Q (Stone, IAEA, INDC(NDS)-0833, 2021). A site's number counts its element's sites in the structure's order.", "Spin–orbit coupling is left out, which can move the gradients at and beside Au. In our tests it moved some heavy elements' by next to nothing, and Bi's in Bi₂Se₃ by over half."], "caution": "Some of these results are doubtful; see the notes after them.", "values": {"sites": {"Ag": {"Vzz_1e21_V_per_m2": -5.92, "asymmetry": 0.22}, "Au1": {"Vzz_1e21_V_per_m2": -9.08, "asymmetry": 0.96, "Vzz_axis": "along c", "isotope": "197Au", "quadrupole_coupling_size_MHz": 120, "highest_NQR_line_MHz": 68.7}, "Au2": {"Vzz_1e21_V_per_m2": 16.9, "asymmetry": 0.97, "isotope": "197Au", "quadrupole_coupling_size_MHz": 223, "highest_NQR_line_MHz": 128}, "Au3": {"Vzz_1e21_V_per_m2": 12.2, "asymmetry": 0.15, "Vzz_axis": "at 68° to its shortest bond (to Al)", "isotope": "197Au", "quadrupole_coupling_size_MHz": 161, "highest_NQR_line_MHz": 81.0}, "Al1": {"Vzz_1e21_V_per_m2": 0.53, "asymmetry": 0.32, "isotope": "27Al", "quadrupole_coupling_size_MHz": 1.88, "highest_NQR_line_MHz": 0.553}, "Al2": {"Vzz_1e21_V_per_m2": -1.37, "asymmetry": 0.82, "isotope": "27Al", "quadrupole_coupling_size_MHz": 4.85, "highest_NQR_line_MHz": 1.32}}}, "structure": {"cell": {"a": 7.785, "b": 14.813, "c": 4.206}, "sites": [["Ag", "4i", 0, 0.2426, 0], ["Au", "4j", 0, 0.1108, 0.5], ["Au", "4j", 0, 0.3692, 0.5], ["Au", "8p", 0.2359, 0.3905, 0], ["Al", "2a", 0, 0, 0], ["Al", "4h", 0.281, 0, 0.5]], "relaxed_in": "r²SCAN", "starting_structure": "a calculated one from the Alexandria database"}, "ground_state": {"method": "r²SCAN", "program": "dft", "energy_above_hull_meV_per_atom": 87, "magnetic_order": "none"}, "notes_on_the_results": {"notes": ["At Au1, a coarser mesh of k-points changes the gradient by 11%.", "By Löwdin's projections in the DFT code, Au1's d orbitals hold 9.67 electrons, and dxy + dx²−y² − (dxz + dyz)/2 − dz² is +0.02, with z along the axis of Vzz; Au2's d orbitals hold 9.69 electrons, and dxy + dx²−y² − (dxz + dyz)/2 − dz² is 0.00, with z along the axis of Vzz; Au3's d orbitals hold 9.68 electrons, and dxy + dx²−y² − (dxz + dyz)/2 − dz² is −0.05, with z along the axis of Vzz. These counts move charge from anions to cations, so they compare only between sites with like neighbours, and to about 0.03 electron. A positive imbalance makes Vzz more positive, but uneven p orbitals, which aren't counted, often outweigh it.", "The gradient at Au1, Au2 and Au3 is less sure than the known error says. Those of linear gold(I) were 11 to 38% too small, and those of square-planar gold(III) up to 1.9 mm/s off, most of all where the measured one is near zero.", "At Ag, Al1 and Al2, a coarser mesh of k-points may change the gradient by up to a quarter, or by 0.04 × 10²¹ V/m² where it is small.", "Where the asymmetry is near 1, Vzz's sign and axis say little."]}, "run_times": {"this_property": ["r²SCAN single point with electric field gradients (13 atoms, 792 k-points): 1.8 min on 4 vCPUs (Intel Xeon).", "r²SCAN single point with electric field gradients on a coarser k-mesh as a check (13 atoms, 360 k-points): 70 s on 4 vCPUs (Intel Xeon).", "r²SCAN single point (13 atoms, 360 k-points): 22 s on 16 vCPUs (Intel Xeon).", "Together these used 18 vCPU-minutes."]}}